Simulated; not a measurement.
{"formula": "La3AuGeSe7", "space_group": "P6_3", "property": "spin–orbit splittings at the band edges", "method": {"name": "r²SCAN with spin–orbit coupling", "program": "dft", "known_error": "In our tests on 11 semiconductors with no atom heavier than tellurium, r²SCAN's split-off energies were typically 5% under the measured ones (in Carrier and Wei, arXiv:cond-mat/0403409), while its gaps are usually too narrow, and its spin splittings have had only one test against measurement (Sakano et al., arXiv:1205.3005)."}, "notes": ["The bands, and so the gap, were made self-consistent with spin–orbit coupling, with no atom moved.", "Coordinates of k are in the reciprocal axes of the conventional cell.", "The remaining notes are on the crystal's structure and ground state.", "The gap in r²SCAN+rVV10 is typically 20 to 30% too narrow, by our tests."], "structure": {"cell": {"a": 10.788, "c": 6.163}, "sites": [["La", "6c", 0.1288, 0.3564, 0], ["Au", "2a", 0, 0, 0.0261], ["Ge", "2b", "1/3", "2/3", 0.4133], ["Se", "2b", "1/3", "2/3", 0.7911], ["Se", "6c", 0.0967, 0.2679, 0.5142], ["Se", "6c", 0.1025, 0.5812, 0.2606]], "relaxed_in": "r²SCAN+rVV10", "starting_structure": "a guess, made by putting other elements into another crystal's structure, and relaxing or resizing it with learned potentials"}, "values": {"r²SCAN_gap_without_the_coupling_eV": 1.6, "r²SCAN_gap_with_the_coupling_eV": 1.52, "valence_top_at": "near k = (0, 0, 0.17)", "conduction_bottom_at": "near k = (0, 0, 0.33)", "valence_spin_splitting_meV": 110, "valence_spin_splitting_coefficient_α_eV_Å": 0.69, "conduction_spin_splitting_meV": 8}, "ground_state": {"method": "r²SCAN+rVV10", "program": "dft", "energy_above_hull_meV_per_atom": 0, "magnetic_order": "none"}, "notes_on_the_results": {"notes": ["Without the coupling, neither edge is a threefold level that lies clear of the other bands, so no split-off energy is given.", "Spins at the valence edge: the band's two branches lie 106 meV apart. The edge lies 0.170 Å⁻¹ from Γ, where time reversal makes them meet, and 52 meV higher than the band there. Near Γ they part by 2αk, with a linear coefficient α of 0.69 eV Å along [0 0 1] and next to nothing across it. The spins keep mostly to one axis, along [0 0 1]. Their component along it makes up 100% of their squared length, with each direction of k weighted by its splitting squared. Rashba's pattern makes up 0% of the spins' squared length, with the same weights.", "Spins at the conduction edge: the band's two branches lie 7.9 meV apart. The edge lies 0.170 Å⁻¹ from A, where time reversal makes them meet, and 230 meV lower than the band there. That is more than the splitting, so the edge has been moved by something else, and no linear coefficient describes it."]}, "run_times": {"this_property": ["r²SCAN single point (24 atoms, 36 k-points): 31 s on 4 vCPUs (AMD EPYC).", "r²SCAN single point (24 atoms, 96 k-points): 20 s on 16 vCPUs (AMD EPYC).", "r²SCAN single point with band energies, 2 runs (24 atoms, 36 k-points): 20 s (bands at 13 k-points) and 38 s (bands at 38 k-points) on 16 vCPUs (AMD EPYC).", "r²SCAN+SOC single point with band energies (24 atoms, 36 k-points, with a search for the band edges over many further k-points): 3.7 min on 16 vCPUs (AMD EPYC).", "Together these used 82 vCPU-minutes."]}}